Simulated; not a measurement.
{"material": "amorphous B₆₆Zr₁₆Al₁₃Si₅ oxynitride with 38% N", "family": "silicate glasses and oxynitrides", "design": {"base": "B", "second": "Si", "second_percent": 5, "third": "Zr", "third_percent": 16, "fourth": "Al", "fourth_percent": 13, "nitrogen": 38}, "nominal_atomic_percent": {"Al": 5.53, "B": 28.1, "N": 21.82, "O": 35.6, "Si": 2.13, "Zr": 6.81}, "method": "One cell of this glass, which learned potentials quenched from the melt and DFT then relaxed. One cell's values scatter about the glass's. Springs kept the hot anions from pairing. So fast a quench leaves more disorder than a real glass has, and the composition may really crystallise or unmix. VASP then calculated the cells in r²SCAN+rVV10 at one k-point, without spin. A cell counts as relaxed if no force is over 0.15 eV/Å. A learned potential proposes how the ions follow a strain or a field, and directions in which it slides are pinned. That can leave one cell's modulus a fifth too high. The moduli are Voigt's averages, an upper bound. Neighbours are counted within 1.32 times the cation's usual distance to its three nearest anions, and their means are over the cations. The mean bond length averages each kind of bond's median. The formation energy is from the elements' crystals and molecules, whose runs had their own cutoff and k-meshes, with no correction. The electrons' responses are plain r²SCAN's. The spectrum is of independent electrons on a finer mesh, with the empty bands raised by HSE06's shift. Tauc's line is fitted where α is 30,000 to 200,000 per cm, and no gap is given where it ends well below the cells' lowest transitions. The index is at 633 nm, from ε∞ in a finite field, with that spectrum's dispersion.", "check_against_measurements": {"summary": "Against measurements on dense films and bulk glasses of oxides and oxynitrides, this method's mean error, and its root-mean-square error in a change, were: density 1% low and 5% (45 cases); Young's modulus 18% low and 21% (29 cases); index 1% high and 3% (34 cases); dielectric constant κ 3% low and 37% (76 cases); Tauc gap 13% low and 23% (31 cases, and 1 with no value). Over amorphous materials of all sorts, they were 1% high and 2% for 50 bond lengths, and 1% high and 13% for 53 coordination numbers. No formation energy or thermal conductivity was compared.", "properties": {"density": {"bar": "met", "least_change_taken_as_resolved": "12%"}, "Young's modulus": {"bar": "missed, with an error in a change of 21% (23% among films), against a bar of 11% and 64% for predicting no change", "least_change_taken_as_resolved": "26%"}, "refractive index": {"bar": "missed, with an error in a change of 4.1% among films, against a bar of 3.5% and 19% for predicting no change", "least_change_taken_as_resolved": "7%"}, "dielectric constant κ": {"bar": "missed, with an error in a change of 37% (45% among films), against a bar of 15% and 90% for predicting no change", "least_change_taken_as_resolved": "57%"}, "Tauc gap": {"bar": "missed, with an error in a change of 23%, against a bar of 9% and 39% for predicting no change", "least_change_taken_as_resolved": "26%"}, "mean bond length": {"bar": "missed, with an error in a change of 2.7% among films, against a bar of 2% and 22% for predicting no change", "least_change_taken_as_resolved": "4%"}, "mean coordination number": {"bar": "missed, with an error in a change of 13% (15% among films), against a bar of 10% and 69% for predicting no change", "least_change_taken_as_resolved": "17%"}}}, "atoms_in_the_cell": {"Al": 5, "B": 29, "N": 22, "O": 36, "Si": 2, "Zr": 7}, "density_g_per_cm3": 2.886, "youngs_modulus_gpa": 89.217, "mean_coordination": 3.674, "mean_bond_length_angstrom": 1.684, "formation_energy_ev_per_atom": -2.123, "static_dielectric_constant": 7.462, "refractive_index": 1.836, "tauc_gap_ev": 3.872, "bulk_modulus_gpa": 81.196, "shear_modulus_gpa": 33.875, "electronic_dielectric_constant": 3.269, "hse06_gap_between_levels_at_gamma_ev": 4.172, "failures": [], "structure_from_the_learned_potential": {"cubic_cell_side_angstrom": 10.544, "positions_angstrom": {"Al": [[1.289, 8.97, 8.76], [6.756, 1.206, 6.803], [8.503, 2.579, 0.152], [7.139, 0.831, 4.233], [5.435, 8.923, 6.036]], "B": [[3.851, 3.467, 2.284], [4.349, 1.61, 7.586], [2.631, 4.508, 0.274], [7.532, 7.332, 6.385], [3.93, 9.882, 7.883], [4.86, 3.999, 8.105], [2.683, 10.537, 10.11], [9.652, 3.399, 5.273], [4.092, 9.535, 0.965], [2.608, 1.993, 0.921], [7.909, 9.867, 6.407], [8.973, 4.582, 3.239], [1.668, 10.52, 1.712], [6.766, 4.604, 9.751], [4.834, 5.843, 2.4], [2.573, 3.49, 7.482], [0.767, 4.683, 3.993], [0.944, 7.505, 6.144], [5.393, 6.314, 5.467], [2.34, 6.058, 2.905], [1.092, 0.828, 4.785], [9.497, 0.28, 9.712], [2.883, 1.532, 3.359], [8.274, 8.879, 0.164], [3.613, 5.626, 6.807], [3.323, 10.52, 5.557], [3.201, 7.838, 5.373], [6.132, 2.245, 9.24], [0.127, 5.995, 2.012]], "N": [[2.395, 4.887, 7.11], [3.746, 0.474, 6.874], [5.654, 1.338, 8.231], [1.095, 7.367, 9.701], [6.701, 10.243, 5.643], [2.518, 0.803, 4.557], [2.931, 9.751, 8.962], [10.486, 10.197, 8.903], [8.311, 8.569, 6.672], [6.479, 1.757, 2.814], [5.949, 3.661, 9.019], [6.319, 7.364, 5.672], [10.272, 5.127, 3.076], [3.885, 2.965, 7.705], [2.276, 1.244, 2.094], [1.392, 6.625, 2.011], [3.758, 9.143, 5.257], [0.415, 3.873, 5.075], [3.059, 3.359, 1.091], [8.544, 10.257, 0.048], [3.943, 6.613, 5.786], [2.526, 9.705, 0.843]], "O": [[7.847, 4.858, 2.553], [9.39, 3.006, 6.568], [6.851, 1.829, 10.385], [8.462, 0.083, 3.181], [4.92, 9.016, 7.736], [5.939, 6.501, 2.151], [6.821, 2.278, 5.41], [8.681, 3.666, 4.285], [3.639, 6.495, 2.65], [9.282, 2.011, 1.635], [8.565, 7.799, 9.885], [8.077, 6.278, 7.095], [9.864, 6.047, 0.859], [7.474, 8.529, 1.255], [3.784, 2.6, 3.348], [2.078, 5.067, 3.789], [10.006, 5.451, 8.769], [1.299, 4.576, 10.401], [4.715, 5.246, 7.588], [4.918, 0.013, 1.198], [1.368, 2.778, 7.682], [4.485, 8.304, 0.652], [0.819, 8.387, 7.173], [0.617, 0.399, 5.982], [2.598, 1.376, 10.224], [7.942, 4.224, 10.422], [3.447, 5.55, 0.057], [8.42, 0.5, 7.033], [5.736, 5.08, 4.954], [0.137, 1.337, 3.89], [6.427, 5.901, 9.966], [9.433, 1.722, 9.465], [4.865, 4.42, 2.442], [0.34, 10.284, 1.886], [0.04, 6.48, 6.257], [1.832, 7.611, 5.149]], "Si": [[0.356, 5.896, 10.053], [9.823, 0.815, 2.61]], "Zr": [[2.716, 7.385, 0.497], [6.881, 0.335, 1.371], [0.37, 4.604, 7.042], [9.43, 7.483, 7.983], [6.482, 3.597, 3.844], [10.4, 1.255, 7.544], [7.523, 6.435, 0.942]]}}, "structure_relaxed_by_dft": {"cubic_cell_side_angstrom": 10.527, "positions_angstrom": {"Al": [[1.303, 8.935, 8.757], [6.748, 1.2, 6.787], [8.51, 2.583, 0.154], [7.122, 0.828, 4.22], [5.434, 8.895, 6.025]], "B": [[3.85, 3.456, 2.27], [4.336, 1.627, 7.566], [2.643, 4.488, 0.263], [7.533, 7.313, 6.37], [3.94, 9.872, 7.863], [4.851, 4.014, 8.088], [2.662, 0.004, 10.076], [9.642, 3.36, 5.265], [4.056, 9.552, 0.961], [2.586, 1.996, 0.91], [7.914, 9.843, 6.377], [8.972, 4.545, 3.225], [1.642, 10.508, 1.704], [6.761, 4.608, 9.721], [4.839, 5.838, 2.415], [2.556, 3.508, 7.488], [0.783, 4.648, 3.997], [0.942, 7.478, 6.108], [5.378, 6.302, 5.471], [2.349, 6.059, 2.932], [1.082, 0.809, 4.779], [9.488, 0.258, 9.707], [2.859, 1.53, 3.344], [8.253, 8.871, 0.182], [3.582, 5.631, 6.792], [3.321, 10.506, 5.533], [3.194, 7.829, 5.332], [6.13, 2.252, 9.218], [0.143, 5.984, 2.029]], "N": [[2.367, 4.901, 7.111], [3.74, 0.482, 6.853], [5.64, 1.337, 8.22], [1.117, 7.353, 9.717], [6.695, 10.218, 5.63], [2.502, 0.788, 4.534], [2.939, 9.745, 8.938], [10.449, 10.132, 8.879], [8.33, 8.549, 6.63], [6.482, 1.763, 2.79], [5.947, 3.666, 8.989], [6.319, 7.339, 5.654], [10.27, 5.104, 3.084], [3.872, 2.98, 7.7], [2.237, 1.255, 2.083], [1.401, 6.626, 2.04], [3.766, 9.133, 5.225], [0.427, 3.826, 5.073], [3.064, 3.346, 1.077], [8.527, 10.245, 0.061], [3.924, 6.608, 5.77], [2.496, 9.701, 0.828]], "O": [[7.846, 4.835, 2.538], [9.355, 2.987, 6.566], [6.86, 1.838, 10.358], [8.43, 0.084, 3.172], [4.925, 8.988, 7.721], [5.949, 6.489, 2.166], [6.772, 2.265, 5.387], [8.671, 3.631, 4.272], [3.651, 6.501, 2.673], [9.289, 2.031, 1.64], [8.547, 7.792, 9.878], [8.071, 6.275, 7.116], [9.857, 6.038, 0.874], [7.458, 8.515, 1.272], [3.775, 2.588, 3.338], [2.097, 5.036, 3.792], [9.986, 5.468, 8.77], [1.3, 4.564, 10.387], [4.693, 5.265, 7.581], [4.864, 0.072, 1.175], [1.354, 2.79, 7.685], [4.485, 8.319, 0.695], [0.859, 8.322, 7.178], [0.619, 0.375, 5.983], [2.553, 1.383, 10.189], [7.939, 4.224, 10.394], [3.463, 5.531, 0.049], [8.416, 0.504, 7.013], [5.711, 5.065, 4.951], [0.113, 1.316, 3.901], [6.415, 5.902, 9.951], [9.45, 1.71, 9.462], [4.854, 4.417, 2.427], [0.316, 10.252, 1.894], [0.025, 6.461, 6.201], [1.818, 7.625, 5.1]], "Si": [[0.364, 5.887, 10.051], [9.793, 0.812, 2.607]], "Zr": [[2.74, 7.357, 0.522], [6.834, 0.336, 1.358], [0.336, 4.612, 7.023], [9.42, 7.502, 8.001], [6.463, 3.594, 3.836], [10.395, 1.252, 7.538], [7.528, 6.414, 0.946]]}}, "run_times": ["melt and quench on the learned potential PET-MAD-S 1.6 (with VASP's single points, to correct its pressure), 6 runs (101 atoms): 4,401 to 6,890 s each on 4 vCPUs (AMD EPYC, Intel Xeon).", "r²SCAN+rVV10 relaxation in VASP, 6 runs (101 atoms): 254 to 1,056 s each on 16 vCPUs (AMD EPYC).", "r²SCAN response to a field in VASP, 4 runs (101 atoms): 826 to 1,568 s each on 16 vCPUs (AMD EPYC, Intel Xeon).", "r²SCAN+rVV10 force constants in VASP, 4 runs (101 atoms): 388 to 1,370 s each on 16 vCPUs (AMD EPYC, Intel Xeon).", "r²SCAN+rVV10 elastic constants in VASP, 5 runs (101 atoms): 566 to 1,083 s each on 16 vCPUs (AMD EPYC, Intel Xeon).", "HSE06 levels in VASP, 4 runs (101 atoms): 101 to 141 s each on 16 vCPUs (AMD EPYC, Intel Xeon).", "r²SCAN optical spectrum in VASP, 4 runs (101 atoms): 373 to 588 s each on 16 vCPUs (AMD EPYC).", "r²SCAN+rVV10 elastic constants in VASP, with no result: 858 s on 16 vCPUs (AMD EPYC)."]}